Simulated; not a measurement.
{"formula": "V2O3(OH)", "space_group": "Pm", "property": "Bader charges", "method": {"name": "r²SCAN+U (U = 1 eV on V), with Bader's analysis of the density", "program": "our DFT code", "known_error": "In our tests on over 100 crystals, our DFT code's and VASP's mean charges of an element differed by 0.01 e in the median, and by about 0.3 e at most, in perchlorates, where our DFT code's match a calculation with all the electrons."}, "notes": ["Sites are numbered by element in the order of the structure's list, and are given only where an element's atoms differ by 0.05 e or more.", "A Bader charge is not an oxidation state: in a salt it's usually smaller, and in an alloy it also counts how the atoms share the space.", "Our own script averages the atoms' charges, and gives any maximum of the density on a bond between two like atoms of a non-metal or metalloid to those atoms.", "The remaining notes are on the crystal's structure and ground state.", "In our tests on oxides, the gap in r²SCAN with a U missed measured ones by 0.5 eV on average, and was about as often too wide as too narrow.", "r²SCAN+U can choose the wrong magnetic order, or give one to a crystal that really has none."], "values": {"mean_charges_e": {"V": 2.1, "O": -1.2, "H": 0.6}, "charges_of_unlike_sites_e": {"V1": 2.17, "V2": 2.02, "O1": -1.17, "O2": -1.26, "O3": -1.18, "O4": -1.18}, "mean_basin_volumes_Å3": {"V": 7.4, "O": 11.8, "H": 1.4}}, "structure": {"cell": {"a": 4.486, "b": 2.977, "c": 4.771, "beta": 93.34}, "sites": [["V", "1a", 0, 0, 0], ["V", "1b", 0.4653, 0.5, 0.5359], ["O", "1a", 0.2386, 0, 0.7129], ["O", "1a", 0.7104, 0, 0.3669], ["O", "1b", 0.183, 0.5, 0.2125], ["O", "1b", 0.7548, 0.5, 0.8573], ["H", "1a", 0.8955, 0, 0.4866]], "relaxed_in": "r²SCAN+U (U = 1 eV on V)", "starting_structure": "a calculated one from the Materials Project"}, "ground_state": {"method": "r²SCAN+U", "program": "our DFT code", "energy_above_hull_meV_per_atom": 30, "magnetic_order": "ferromagnetic"}, "notes_on_the_results": {"notes": ["The remaining notes are on the crystal's structure and ground state.", "Another structure of this formula, one built by analogy in space group Pmc2_1, lies 27 meV per atom below the crystal.", "The gap depends on the magnetic order: on the k-points of the final runs in r²SCAN+U, an order with opposed spins at +16.7 meV per V has a gap about 0.4 eV wider than the given order's."]}, "run_times": {"this_property": ["Our DFT code, r²SCAN+U single point with Bader charges (7 atoms, 720 k-points, spin-polarised): 32 s on 16 vCPUs (Intel Xeon)."]}}